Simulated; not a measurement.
{"formula": "NiC2O4", "space_group": "P2_1/c", "property": "dielectric response", "method": {"name": "r²SCAN+U (U = 2.4 eV on Ni) finite displacements for the vibrations and the Born charges, by forces and Berry phases, and HSE06 perturbation theory for the electronic permittivity, at 0 K, in its magnetic order", "program": "dft", "known_error": "In our tests of this method on magnetic insulators in which HSE06 gave a value, most of them with a U, the electronic permittivity was typically 5% from the measured one (12 crystals, whose mean errors reached 10%), and the static one typically 7% (15, many measured at room temperature, whose mean errors reached 21%)."}, "notes": ["Perturbation theory here doesn't take r²SCAN with spin, so the electronic permittivity is HSE06's, on the same structure.", "The indices and the reflectance, at normal incidence, hold well below the gap and above the vibrations, and the polarisability is by Clausius and Mossotti's relation. A single permittivity is a mean over directions, and the single index and the reflectance follow from the mean electronic permittivity. The principal indices are listed lowest first, and the birefringence is their spread.", "Tensors have x along a and y in the plane of a and b, and a Born tensor is that of the atom at its site's listed position, with a row for each direction of the field. An element's sites are numbered in the structure's order.", "The listed frequencies are harmonic, at Γ and transverse, with each degenerate set given once. Stability away from Γ wasn't calculated.", "The remaining notes are on the crystal's structure and ground state.", "In our tests on oxides of divalent Mn or Ni, the gap in r²SCAN with a U was mostly too narrow, by up to 1.8 eV.", "r²SCAN+U can choose the wrong magnetic order, or give one to a crystal that really has none."], "structure": {"cell": {"a": 5.306, "b": 4.984, "c": 6.007, "beta": 119.98}, "sites": [["Ni", "2a", 0, 0, 0], ["C", "4e", 0.4547, 0.122, 0.91], ["O", "4e", 0.197, 0.2074, 0.8194], ["O", "4e", 0.3572, 0.7195, 0.6331]], "relaxed_in": "r²SCAN+U (U = 2.4 eV on Ni)", "starting_structure": "a calculated one from the Materials Project"}, "values": {"static_permittivity": 5.92, "electronic_permittivity": 3.16, "ionic_permittivity": 2.76, "refractive_index": 1.78, "principal_refractive_indices": [1.678, 1.688, 1.954], "birefringence": 0.276, "reflectance_below_the_gap": 0.078, "electronic_polarisability_Å3_per_formula_unit": 6.88, "static_permittivity_tensor": [[6.72, 0, 0.26], [0, 5.2, 0], [0.26, 0, 5.84]], "electronic_permittivity_tensor": [[3.82, 0, 0.05], [0, 2.85, 0], [0.05, 0, 2.82]], "born_charges_e": [{"site": "Ni", "mean": 2.22, "tensor": [[2.87, 0.2, 0.2], [0.11, 1.86, 0.4], [0.11, 0.31, 1.93]]}, {"site": "C", "mean": 1.78, "tensor": [[3.07, 0.02, 0.05], [-0.08, 1.17, -0.01], [0.12, -0.06, 1.1]]}, {"site": "O1", "mean": -1.46, "tensor": [[-2.21, 0.35, -0.42], [0.16, -1.03, 0.47], [-0.21, 0.49, -1.13]]}, {"site": "O2", "mean": -1.43, "tensor": [[-2.3, 0.43, 0.27], [0.17, -1.07, -0.31], [0.03, -0.28, -0.93]]}], "infrared_active_frequencies_cm-1": [155, 156, 161, 210, 235, 253, 257, 283, 286, 367, 372, 473, 488, 530, 540, 817, 818, 1340, 1344, 1616, 1626], "permittivity_that_each_adds": [0.12, 0.27, 0.68, 0.07, 0.08, 0.21, 0.02, 0.1, 0.11, 0.01, 0.33, 0.01, 0.1, 0.18, 0.1, 0.04, 0.03, 0.04, 0.03, 0.24, 0.0], "other_optical_frequencies_cm-1": [112, 241, 245, 265, 318, 319, 541, 589, 627, 633, 808, 814, 927, 929, 1468, 1491, 1622, 1643], "highest_polar_longitudinal_frequency_cm-1": 1767}, "ground_state": {"method": "r²SCAN+U", "program": "dft", "energy_above_hull_meV_per_atom": 88, "magnetic_order": "antiferromagnetic"}, "notes_on_the_results": {"notes": ["Of the 2.76 that the ions add to the mean permittivity, 0.68 comes from the vibration at 161 cm⁻¹ (kinetic energy 81% Ni and 14% O), 0.33 from that at 372 cm⁻¹ (50% Ni, 37% O and 13% C) and 0.27 from that at 156 cm⁻¹ (80% Ni and 14% O). The lowest vibration that adds 0.1 or more is at 155 cm⁻¹ (63% Ni and 27% O), and adds 0.12. The polar vibrations' mean frequency, weighted by what each adds and taken over inverse squares, is 222 cm⁻¹.", "The lowest optical vibration's kinetic energy is 89% O and 11% C, and the highest one's 75% C and 25% O.", "The structure's symmetry forbids piezoelectricity.", "For comparison, the crystal was relaxed again and calculated wholly in PBEsol, with a U of 6.2 eV on Ni. Its volume there is 0.2% larger. That gives a mean electronic permittivity of 3.51 and a static one of 6.46, with the lowest vibration at 101 cm⁻¹. That relaxation, and any run in PBEsol with phonons or Berry phases, count in this record's times, but not in its values."]}, "run_times": {"this_property": ["r²SCAN+U finite-difference Γ-point phonons with their ground state (28 atoms, 36 k-points, spin-polarised): 25 min on 16 vCPUs (AMD EPYC).", "r²SCAN+U single point with Berry-phase polarisation, 22 runs (28 atoms, 60 k-points, spin-polarised): 70 s to 3.0 min each on 16 vCPUs (AMD EPYC), summing to 42 min.", "HSE06 single point (28 atoms, 12 k-points, spin-polarised): 39 s on 16 vCPUs (AMD EPYC).", "HSE06 DFPT permittivity and Born charges with their ground state (28 atoms, 12 k-points, spin-polarised): 13 min on 16 vCPUs (AMD EPYC).", "PBEsol+U single point (28 atoms, 36 k-points, spin-polarised): 13 s on 4 vCPUs (AMD EPYC).", "PBEsol+U single point (28 atoms, 150 k-points, spin-polarised): 15 s on 16 vCPUs (AMD EPYC).", "PBEsol+U relaxation (28 atoms, 36 k-points, spin-polarised, 7 steps): 16 s on 16 vCPUs (AMD EPYC).", "PBEsol+U single point with band energies, 3 runs (28 atoms, 150 k-points, spin-polarised): from 17 s (bands at 17 k-points) to 24 s (bands at 94 k-points) on 16 vCPUs (AMD EPYC), summing to 59 s.", "PBEsol+U DFPT Γ-point phonons, permittivity and Born charges with their ground state (28 atoms, 36 k-points, spin-polarised): 21 min on 16 vCPUs (AMD EPYC).", "Together these used 27 vCPU-hours."]}}